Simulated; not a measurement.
{"formula": "Na6Be8O11", "space_group": "P-1", "property": "relaxed structure and formation energy", "method": {"name": "r²SCAN", "program": "dft", "known_error": "On oxides and halides in our tests, it missed measured formation enthalpies by 0.07 eV per atom and volumes by 1% on average. Its competing phases and elements may have used any of our builds. Put on one zero, their energies agreed within 0.13 meV per atom in nine of ten, but about one magnetic run in fifty ended in another state."}, "notes": ["DFT took every step of the relaxation. No distortion of lower symmetry was looked for, except any that an order of spins or orbitals brings, so the crystal may be unstable against one.", "The hull is built from a list of measured and predicted phases of these elements, in the same method. Most of those were relaxed by a learned potential and then loosely by DFT, which in a few left the potential's cell as it was.", "A label such as Na1 counts that element's sites, in the structure's order.", "The formation energy is relative to bcc Na, hcp Be and O₂ molecules.", "Our list of phases has no other structure of this formula, so none was compared.", "The gap in r²SCAN is typically 20 to 30% too narrow, by our tests."], "structure": {"cell": {"a": 5.204, "b": 6.379, "c": 8.228, "alpha": 103.01, "beta": 94.43, "gamma": 103.22}, "sites": [["Na", "2i", 0.0337, 0.2584, 0.5812], ["Na", "2i", 0.1949, 0.7701, 0.7822], ["Na", "2i", 0.2208, 0.3866, 1.0003], ["Be", "2i", 0.1658, 0.9751, 0.1524], ["Be", "2i", 0.4447, 0.429, 0.3638], ["Be", "2i", 0.4642, 0.735, 0.2549], ["Be", "2i", 0.4763, 0.1364, 0.4493], ["O", "1a", 0, 0, 0], ["O", "2i", 0.2136, 0.7462, 0.149], ["O", "2i", 0.2589, 0.1723, 0.3115], ["O", "2i", 0.3311, 0.6124, 0.4914], ["O", "2i", 0.3633, 0.0501, 0.613], ["O", "2i", 0.4273, 0.4762, 0.7814]], "relaxed_in": "r²SCAN", "before_relaxation": {"source": "a measured one from the Crystallography Open Database", "space_group": "P-1", "cell": {"a": 5.321, "b": 6.424, "c": 8.391, "alpha": 101.7, "beta": 96.4, "gamma": 105.8}, "sites": [["Na", "2i", 0.0336, 0.2532, 0.5685], ["Na", "2i", 0.1906, 0.76, 0.7924], ["Na", "2i", 0.2253, 0.3895, 0.9985], ["Be", "2i", 0.1759, 0.9782, 0.1477], ["Be", "2i", 0.4478, 0.4322, 0.3624], ["Be", "2i", 0.4718, 0.7463, 0.2541], ["Be", "2i", 0.4806, 0.1397, 0.4493], ["O", "1a", 0, 0, 0], ["O", "2i", 0.2347, 0.7565, 0.1366], ["O", "2i", 0.2732, 0.1691, 0.3068], ["O", "2i", 0.3279, 0.6019, 0.4827], ["O", "2i", 0.3611, 0.0416, 0.6047], ["O", "2i", 0.4253, 0.461, 0.7758]]}}, "values": {"formation_energy_eV_per_atom": -2.432, "energy_above_hull_meV_per_atom": 4, "cohesive_energy_eV_per_atom": 5.16, "band_gap_eV": 4.3, "gap_is_direct": false, "least_direct_gap_eV": 4.33, "density_g_per_cm3": 2.5, "volume_Å3_per_atom": 10.27, "magnetic_order": "none", "dimensions_of_bonding": 3, "is_polar": false, "nearest_neighbours_Å": {"Be–O": 1.53, "Na–O": 2.28}, "neighbours": {"Na1": "7 O at 2.32 to 2.71 Å [1 more O at 3.17 Å]", "Na2": "7 O (5 at 2.45 to 2.60 and 2 at 2.97 to 3.05 Å), 4 Be at 2.71 to 3.06 Å and 2 Na at 3.05 and 3.08 Å [1 more O at 3.47 Å]", "Na3": "5 O at 2.28 to 2.47 Å [1 more O at 3.18 Å]", "Be1": "3 O (2 at 1.53 and 1 at 1.55 Å) [BeO₃ trigonal plane]", "Be2 and Be4": "4 O at 1.58 to 1.71 Å [BeO₄ tetrahedron, angles 96 to 118°]", "Be3": "4 O (3 at 1.54 to 1.58 and 1 at 2.35 Å) and 2 Be at 2.31 and 2.36 Å [BeO₄, with angles of 84 to 121°]", "O1": "2 Be at 1.53 Å (180° apart) and 4 Na (2 at 2.47 and 2 at 2.48 Å)", "O2": "2 Be at 1.53 and 1.54 Å (118° apart) and 4 Na (2 at 2.35 to 2.36, 1 at 2.65 and 1 at 3.05 Å)", "O3": "3 Be (1 at 1.55, 1 at 1.63 and 1 at 1.64 Å) and 2 Na at 2.56 and 2.60 Å", "O4": "4 Be (3 at 1.63 to 1.71 and 1 at 2.35 Å) and 3 Na (1 at 2.32, 1 at 2.60 and 1 at 2.71 Å)", "O5": "3 Be (1 at 1.58, 1 at 1.62 and 1 at 1.66 Å) and 3 Na (1 at 2.43, 1 at 2.55 and 1 at 2.63 Å)", "O6": "2 Be at 1.55 and 1.58 Å (95° apart) and 4 Na (1 at 2.28, 1 at 2.32 and 2 at 2.45 Å)"}, "shortest_distances_of_other_pairs_Å": {"Be–Be": 2.15, "Na–Be": 2.67, "Na–Na": 2.94}, "lowest_mixture_of_other_formulas": [{"formula": "Na2BeO2", "space_group": "P2_1/c", "share_of_atoms": 0.6, "formation_energy_eV_per_atom": -2.075, "structure_is_from": "the Materials Project"}, {"formula": "BeO", "space_group": "P6_3mc", "share_of_atoms": 0.4, "formation_energy_eV_per_atom": -2.978, "structure_is_from": "the Materials Project"}], "energy_above_that_mixture_meV_per_atom": 4}, "measured": ["Measured at an unlisted temperature: a = 5.321 Å, b = 6.424 Å, c = 8.391 Å, α = 101.70°, β = 96.40° and γ = 105.80° (Hoppe and Schuldt, Zeitschrift für anorganische und allgemeine Chemie 564, 61, 1988; COD 1540112). The relaxed volume is 3.5% smaller. In the measured cell, the relaxed fractional coordinates put every atom within 0.18 Å of its measured place. One Na atom's nearest Na in the measured crystal lies at 2.88 Å, and in the relaxed one those two lie 2.94 Å apart. Either the calculation or the measurement may be at fault, since published coordinates are often much less sure than the cell.", "Measured: volume 10.64 Å³/atom (diffraction)."], "notes_on_the_results": {"notes": ["Through its 7 O, Na1 shares a face with 1 Na, edges with 4 Na and 6 Be, and corners with 5 Na and 9 Be. Through its 7 O, Na2 shares faces with 1 Na and 2 Be, edges with 3 Na and 2 Be, and corners with 8 Na and 9 Be. Through its 5 O, Na3 shares edges with 5 Na and 2 Be, and corners with 5 Na (Na–O–Na 104 to 180°) and 6 Be. Through its 3 to 4 O, each Be shares a face with 0 to 1 Na, edges with 2 to 3 Na and 0 to 3 Be, and corners with 5 to 8 Na and 3 to 4 Be (Be–O–Be 114 to 180°).", "Started from a learned potential's guess instead, DFT ends with 8 of the 25 atoms over 0.15 Å from the places that are given, by up to 0.36 Å for O, in a cell that is strained by up to 3%. That is 9 meV higher for all 25 atoms together.", "No moments survive from a start with parallel spins.", "The band gap is indirect, from a point near k = (0.36, 0.26, −0.04) to Γ. The least direct gap lies at Γ. Here k is in the reciprocal axes of the conventional cell."]}, "run_times": {"relaxation_and_ground_state": ["The learned potential PET-MAD, first guess at the structure, which DFT may not use (25 atoms): 16 s on 4 vCPUs (Intel Xeon).", "r²SCAN single point, 4 runs (25 atoms): from 9 s (48 k-points, spin-polarised) to 14 s (144 k-points) on 16 vCPUs (AMD EPYC), summing to 43 s.", "r²SCAN relaxation, 3 runs (25 atoms): from 7 s (30 k-points, 5 steps) to 16 s (48 k-points, 7 steps) on 16 vCPUs (AMD EPYC), summing to 33 s.", "r²SCAN single point with band energies, 3 runs (25 atoms, 48 k-points): from 8 s (bands at 23 k-points) to 12 s (bands at 139 k-points) on 16 vCPUs (AMD EPYC), summing to 28 s.", "Together these used 29 vCPU-minutes."]}}